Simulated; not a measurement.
{"formula": "Ba5Sn2", "space_group": "Ibam", "property": "magnetic ground state among collinear orders", "method": {"name": "r²SCAN", "program": "dft", "known_error": "On metals with no moment on V to Ni or in an f shell in our tests, it told rightly whether a magnet has a net moment or is an antiferromagnet in 4 of 7, gave moments to 7 of 18 that have no magnetic order, and made weak magnets' moments several times too large. Its competing phases and elements may have used any of our builds. Put on one zero, their energies agreed within 0.13 meV per atom in nine of ten, but about one magnetic run in fifty ended in another state."}, "notes": ["The moments are spins alone, and a site's is that within a sphere whose radius is about 0.4 of its atom's shortest bond.", "A label such as Ba1 counts that element's sites, in the structure's order.", "The values with spin–orbit coupling rest on a further run, with no atom moved and the spins started along c. All the others leave it out."], "caution": "Some of these results are doubtful; see the notes after them.", "structure": {"cell": {"a": 9.454, "b": 17.031, "c": 7.716}, "sites": [["Ba", "4a", 0, 0, 0.25], ["Ba", "8g", 0, 0.2286, 0.25], ["Ba", "8j", 0.1517, 0.4207, 0], ["Sn", "8j", 0.2232, 0.6272, 0]], "relaxed_in": "r²SCAN", "starting_structure": "a calculated one from the Alexandria database"}, "values": {"magnetic_order": "antiferromagnetic", "kind_of_order_is_decided_in_this_method": true, "net_moment_μB_per_formula_unit": 0.0, "site_moments_μB": {"Ba1": [0.24, -0.24], "Ba2": [0.08, -0.08], "Ba3": [0.09, -0.09]}, "with_spin_orbit": {"sizes_of_spin_moments_μB": {"Ba": {"from": 0.08, "to": 0.24}}}, "without_it_on_the_same_k_points": {"sizes_of_spin_moments_μB": {"Ba": {"from": 0.08, "to": 0.24}}}, "list_of_orders": [{"order": "the ground state's order (spins opposed in none of the Ba1–Ba1 pairs at 9.39 Å and all at 9.76 Å)", "energy_meV_per_magnetic_atom": -23}, {"order": "spins opposed in all of the Ba1–Ba1 pairs at 9.39 Å and half at 9.76 Å", "energy_meV_per_magnetic_atom": -16.2}, {"order": "parallel spins", "energy_meV_per_magnetic_atom": 0}, {"order": "no moments", "energy_meV_per_magnetic_atom": 242}]}, "ground_state": {"method": "r²SCAN", "program": "dft", "energy_above_hull_meV_per_atom": 61}, "notes_on_the_results": {"notes": ["By their coarse meshes of k-points, the list's energies can be several meV off.", "Another structure of this formula, one from Alexandria in space group C2/c, lies 8 meV per atom below the crystal.", "Spins are parallel out to 9.45 Å, and opposed in all of the Ba1–Ba1 pairs at 9.74 Å and in none at 10.21 Å. The spins form alternating (010) layers, 8.5 Å apart. DFT often gives a metal weak moments that the real one lacks, so this one's may not be real.", "This is the lowest state found from nine collinear starts. The list's distances and energies, per magnetic atom, are from rougher runs with fewer k-points, on the structure relaxed from parallel spins. With the two compared states relaxed and with the full k-points, this state lies 25 meV per magnetic atom below parallel spins. The atoms that count as magnetic here are 1/5 of the Ba."]}}